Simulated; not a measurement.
{"formula": "Rb3ErAc2Se6", "space_group": "C2/m", "property": "refractive index and optical absorption", "method": {"name": "r²SCAN+rVV10 by independent particles, moved to HSE06's gap, without excitons, local fields, phonons or spin–orbit coupling", "program": "our DFT code", "known_error": "We have no test with 4f electrons held in the core, and in our tests on 54 other crystals with direct gaps over 1.2 eV, it missed the refractive index measured below the gap by 3% on average."}, "notes": ["The 4f electrons of Er are held in the core, so every transition from or to them is missing, and the real crystal can absorb light below these onsets.", "Spin–orbit coupling, which is left out, may lower the onsets.", "The onsets share the error of HSE06's gap. In our tests on six semiconductors with 4f electrons in the core, HSE06's gap was narrower than the measured one, mostly an edge of absorption, by 0.35 eV on average and by up to 0.6.", "Coordinates of k are in the reciprocal axes of the conventional cell.", "The remaining notes are on the crystal's structure and ground state.", "Er is calculated as trivalent, with its 4f electrons held in the core, so their moment and levels are left out. Its PAW file is pslibrary's, regenerated with an added f projector that was set by agreement with VASP.", "The gap in r²SCAN+rVV10 is usually too narrow, but the 4f levels that are left out, above all Pr's and Tb's, can really lie inside a wide gap, and make the real one narrower still."], "structure": {"cell": {"a": 7.69, "b": 13.32, "c": 8.314, "beta": 108.03}, "sites": [["Rb", "2a", 0, 0, 0], ["Rb", "4g", 0, 0.3302, 0], ["Er", "2d", 0, 0.5, 0.5], ["Ac", "4h", 0, 0.1663, 0.5], ["Se", "4i", 0.2574, 0, 0.7056], ["Se", "8j", 0.2242, 0.3441, 0.7048]], "relaxed_in": "r²SCAN+rVV10", "starting_structure": "a calculated one from the Alexandria database"}, "values": {"refractive_index_at_long_wavelengths": 2.19, "electronic_permittivity": 4.78, "refractive_index_at_589_nm": 2.31, "refractive_index_at_589_nm_by_polarisation": {"perpendicular to the ab plane": 2.22, "along b": 2.35, "along a": 2.35}, "birefringence_at_long_wavelengths": 0.097, "birefringence_at_589_nm": 0.129, "abbe_number": 13, "onset_of_direct_absorption_at_1_per_μm_eV": 3.44, "onset_above_band_gap_eV": 0.32, "onset_of_direct_absorption_at_10_per_μm_eV": 3.62, "direct_absorption_at_589_nm_per_μm": 0, "efficiency_of_an_ideal_solar_cell_0.5_μm_thick_by_direct_absorption_percent": 1.4}, "ground_state": {"method": "r²SCAN+rVV10", "program": "our DFT code", "energy_above_hull_meV_per_atom": 18, "magnetic_order_without_4f_moments": "none"}, "notes_on_the_results": {"notes": ["Every transition is moved up by 0.51 eV, which makes the least direct gap 3.35 eV, as in HSE06. The band gap in HSE06 is 3.12 eV, and without phonons nothing is absorbed between the two.", "The transition across r²SCAN+rVV10's least direct gap, at the zone-boundary point k = (0.5, 0.5, −0.5), is forbidden or nearly so: its Kane energy 2|p|²/m is under 0.01 eV. The first transition at that point whose mean Kane energy is 1 eV or more lies 0.09 eV higher.", "The polarisations' onsets lie close together: their spread, from where one reaches 1 per μm to where all do, is 0.07 eV.", "Up to 10 eV, the mean ε₂, smoothed by 0.1 eV, has peaks of 5.1 at 4.3 eV, 7.0 at 6.6 eV and 7.1 at 7.3 eV.", "Sunlight (AM1.5G) offers 1.3 mA/cm² above the band gap of 3.12 eV, of which a film 500 nm thick on a mirror, with no reflection at its front, absorbs 0.6 by direct transitions. With only the radiative loss of a perfect absorber with that gap, a film's efficiency would be 1.4%."]}, "run_times": {"this_property": ["Our DFT code, HSE06 single point with band energies (12 atoms, 3×3×3 k-mesh, bands at 5 k-points): 3.6 min on 32 vCPUs (Intel Xeon).", "Our DFT code, r²SCAN+rVV10 single point with independent-particle optics, 2 runs (12 atoms, 45 k-points): 83 s (1 k-point for the optics, 58 empty bands) and 21 min (99 empty bands, k·p interpolation between the k-points) on 4 vCPUs (Intel Xeon).", "Together these used 3.4 vCPU-hours."]}}